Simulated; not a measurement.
{"formula": "MgCr2O4", "space_group": "Cmcm", "property": "relaxed structure and ground state", "method": {"name": "B3LYP", "program": "dft", "in_general": "The crystal is relaxed with density functional theory in a plane-wave PAW code, using B3LYP, a hybrid functional that was fitted to molecules, with a fifth of exact exchange, with spin. DFT starts from a learned potential's guess (PET-MAD or PET-OMat) where that lies near the starting structure, and from the starting structure too where the guess goes far. A few collinear magnetic orders are tried wherever a moment survives, and the relaxation keeps the starting symmetry unless such an order lowers it. All this is at 0 K, for perfectly ordered crystals, without zero-point energy, spin–orbit coupling, a Hubbard U or long-range dispersion forces. Here r²SCAN relaxes each crystal first and searches its magnetic orders. B3LYP then relaxes it again on a coarser k-mesh, and its energy is corrected to the usual mesh by the change that r²SCAN shows between the two. In HSE06, where we tested it, that leaves an error of about 2 meV per atom in an insulator, and up to 20 in a metal. Where both functionals give a crystal no moments and a gap of over 0.15 eV, and r²SCAN shows that the coarser mesh displaces its structure, that is corrected in the same way."}, "caution": "Some of these results are doubtful; see the notes after them.", "values": {"volume_Å3_per_atom": 9.54, "density_g_per_cm3": 4.78, "formation_energy_eV_per_atom": -2.585, "band_gap_eV": 4.11, "least_direct_gap_eV": 4.32, "magnetic_order": "antiferromagnetic", "net_spin_moment_μB_per_formula_unit": 0.0, "largest_atomic_spin_moment_μB": 2.4}, "structure": {"cell": {"a": 2.868, "b": 9.552, "c": 9.748}, "sites": [["Mg", "4c", 0, 0.1116, 0.25], ["Cr", "8f", 0, 0.3677, 0.0714], ["O", "4a", 0, 0, 0], ["O", "4c", 0, 0.4625, 0.25], ["O", "8f", 0, 0.2706, 0.6133]], "relaxed_in": "B3LYP", "starting_structure": "a calculated one from the Materials Project", "before_relaxation": {"space_group": "Cmcm", "cell": {"a": 2.926, "b": 9.672, "c": 9.829}, "sites": [["Mg", "4c", 0, 0.1092, 0.25], ["Cr", "8f", 0, 0.3668, 0.0717], ["O", "4a", 0, 0, 0], ["O", "4c", 0, 0.4633, 0.25], ["O", "8f", 0, 0.2703, 0.6136]]}}, "notes_on_the_results": {"notes": ["Relaxed MgCr₂O₄: space group Cmcm, 14 atoms in the primitive cell, 9.54 Å³ per atom, 4.78 g/cm³", "Neighbours: Mg has 8 O (2 at 2.02, 4 at 2.26 and 2 at 2.66 Å). Cr has 6 O (1 at 1.96, 2 at 1.99 and 3 at 2.03 Å) [CrO₆ octahedron, angles 83 to 97°]. O1 has 4 Cr at 2.03 Å and 2 Mg at 2.66 Å. O2 has 2 Cr at 1.96 Å and 2 Mg at 2.02 Å. O3 has 3 Cr (2 at 1.99 and 1 at 2.03 Å) and 2 Mg at 2.26 Å. The shortest Mg–Mg distance is 2.87 Å, Cr–Cr 2.87 Å and Mg–Cr 3.00 Å.", "Formation energy: −2.585 eV per atom, from hcp Mg (space group P6_3/mmc), antiferromagnetic bcc Cr (space group Im-3m) and O₂ molecules.", "Magnetism: antiferromagnetic, with no net moment. Spins are opposed in all of the Cr–Cr pairs at 2.87 Å and in all at 2.89 Å. The pairs that O bridges at over 140° are Cr–O–Cr at 4.07 Å (180°), all parallel. The moments within atomic spheres, whose radii are about 0.4 of each atom's shortest bond and so grow with it, are Cr ±2.40, O2 ±0.03 μB. r²SCAN searched the magnetic orders from 14 collinear starts, and its best with opposed spins was then relaxed in B3LYP, as were parallel spins. In B3LYP it lies 62 meV per Cr below them. In r²SCAN itself, the best order with opposed spins lies 80 meV per Cr below parallel spins.", "This order shifts atoms by up to 0.01 Å, which is averaged out in the structure above.", "r²SCAN had relaxed the crystal to 9.31 Å³ per atom.", "Band gap (B3LYP): 4.11 eV, indirect. The least direct gap is 4.32 eV. That is in the zone of the magnetic cell, which is twice as large as the crystal's primitive cell and folds its bands. On this structure r²SCAN's gap is 2.11 eV, and its least direct gap is 2.27 eV."]}, "run_times": {"this_calculation": ["r²SCAN single point, 19 runs: from 5 s (14 atoms, 48 k-points, spin-polarised, light settings) to 98 s (28 atoms, 160 k-points, spin-polarised) on 4 vCPUs, summing to 4.7 min.", "r²SCAN single point, 4 runs (spin-polarised): from 10 s (14 atoms, 324 k-points) to 14 s (28 atoms, 168 k-points) on 16 vCPUs, summing to 48 s.", "r²SCAN single point (28 atoms, 160 k-points, spin-polarised): 3 s on one H100 GPU.", "r²SCAN relaxation, 2 runs (spin-polarised, 6 steps): 58 s (28 atoms, 40 k-points) and 69 s (14 atoms, 80 k-points) on 4 vCPUs.", "r²SCAN relaxation, 2 runs (28 atoms, 40 k-points, spin-polarised, 6 steps): 8 to 9 s each on 16 vCPUs (AMD EPYC).", "B3LYP single point, 2 runs (spin-polarised): 18 s (14 atoms, 40 k-points) and 26 s (28 atoms, 20 k-points) on 16 vCPUs (AMD EPYC).", "PBEsol+U single point, 2 runs (spin-polarised): 9 s (14 atoms, 24 k-points) and 13 s (28 atoms, 12 k-points) on 4 vCPUs (Intel Xeon).", "B3LYP single point, 2 runs (spin-polarised): 67 s (14 atoms, 40 k-points) and 2.3 min (28 atoms, 20 k-points) on 16 vCPUs.", "B3LYP relaxation, 2 runs (spin-polarised, 5 steps): 52 s (14 atoms, 40 k-points) and 2.4 min (28 atoms, 20 k-points) on 16 vCPUs.", "r²SCAN single point with band energies, 3 runs (28 atoms, 168 k-points, spin-polarised): from 17 s (bands at 55 k-points) to 28 s (bands at 109 k-points) on 16 vCPUs (AMD EPYC), summing to 64 s.", "B3LYP single point with band energies (28 atoms, 40 k-points, bands at 5 k-points, spin-polarised): 75 s on 16 vCPUs (AMD EPYC).", "Together these used 3.4 vCPU-hours and 3 s of an H100."]}}